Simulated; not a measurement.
{"material": "Cr₃Ge on H-terminated diamond(111)", "family": "contacts to diamond", "design": {"semiconductor": "diamond", "face": "(111)", "contact": "Cr3Ge", "termination": "H"}, "name": "Cr₃Ge on H-terminated diamond(111)", "semiconductor": "diamond", "semiconductor_face": "(111)", "contact": "Cr3Ge", "contact_structure": "A15", "contact_space_group": "Pm-3n", "spin": "none, so any magnetic order is left out", "terminating_element": "H", "segregated_element": null, "method": "Periodic cells of alternating semiconductor and contact, each with two interfaces and its own orientation of the contact, which takes the strain. The learned potential PET-MAD chose each cell's endings and arrangement. Our DFT code then relaxed all but the semiconductor's middle in r²SCAN (PAW, 480 eV). A barrier joins r²SCAN's Fermi level to the bulk's HSE06 band edges through the electrostatic potential in that middle, with spin–orbit coupling in the valence edge. It and the interface energy are means of the cell's two interfaces. The interface energy is against the bulk semiconductor and the strained contact, whose strain energy is the learned potential's, at the chemical potentials given, which are in the middle of any range that is left free, and against the pure element for any added atoms. That with no reservoir has each cell at the potentials that favour it least, of those that the two crystals allow. A relaxation has settled once its forces are under 0.12 eV/Å and the next step promises under 0.03 eV, or once they are under 0.35 eV/Å and two steps have gained under 0.03 eV.", "check_against_measurements": {"summary": "This method failed its comparison with measurements on such contacts. Against published hole barriers of 38 contacts on bare or terminated diamond, it was 0.62 eV off (root mean square), and 0.31 eV too high on average. The difference between two contacts or terminations was 0.66 eV off, which ties with the 0.67 eV of predicting none. Compounds and interface energies are unchecked. That comparison came before terminated faces were made to keep their order, and a rerun of most of those cases was no better. The calculated gap is 5.30 eV, against a measured 5.47 (as quoted by Baumann and Nemanich, Journal of Applied Physics 83, 2072, 1998). So these values are this method's, and aren't known to be a real contact's.", "properties": {}}, "notes": ["with one cell, the barrier is that of the arrangement found, and another search could give a different one", "every interface is clean and at 0 K; the search lets the outer 3 to 4 Å of each crystal mix, which for a reactive metal can take up most or all of the contact, as that may be only 11 Å thick", "the search is short and can miss the lowest arrangement, and the barriers have no image lowering or band bending", "the k-mesh is shifted to leave out the zone's centre, so states at a band's very edge aren't sampled; a negative barrier means that the Fermi level lies in the band, and its size is rough", "VASP supplied the band edges' small steps from the k-mesh to the true extrema, and the spin–orbit shift", "each face has one terminating atom for each of its outer atoms, and the search favoured arrangements that keep that layer on it under the contact"], "caution": "Some of these results are doubtful; see the notes after them.", "electron_barrier_eV": 4.81, "hole_barrier_eV": 0.49, "hse06_band_gap_eV": 5.3, "interface_energy_J_per_m2": 0.66, "interface_energy_with_no_reservoir_J_per_m2": 0.79, "values_are": "means over the cells", "cells_without_a_result": 0, "barrier_standard_error_eV": 0.14, "barrier_standard_error_is": "from the 0.14 eV by which such a contact's cells usually scatter", "chemical_potentials_against_the_elements_eV": {"C": 0.0, "Cr": -0.07, "Ge": -0.22}, "cells": [{"contact_face": "(110)", "contact_strains_percent": [-2.1, -4.1], "area_angstrom2": 54.9, "formula": "C220H20Cr48Ge20", "electron_barrier_eV": 4.81, "hole_barrier_eV": 0.49, "interface_energy_J_per_m2": 0.66, "k_mesh": [6, 2, 1], "largest_force_eV_per_angstrom": 0.318, "relaxation_settled": true, "thickest_mixed_layer_angstrom": 0.0, "contact_atoms": 68, "contact_atoms_over_3.6_angstrom_from_the_semiconductors": 68, "structure_from_the_learned_potential": {"lattice_angstrom": [[0.0, 4.361, 0.0], [-12.589, 0.0, 0.0], [-4.818, -0.779, 42.459]], "species": ["Ge", "Ge", "Ge", "Ge", "Cr", "Cr", "Cr", "Cr", "Cr", "Cr", "Cr", "Cr", "Cr", "Cr", "Cr", "Cr", "Ge", "Ge", "Ge", "Ge", "H", "H", "H", "H", "H", "H", "H", "H", "H", "H", "C", "C", "C", "C", "C", "C", "C", "C", "C", "C", "C", "C", "C", "C", "C", "C", "C", "C", "C", "C", "C", "C", "C", "C", "C", "C", "C", "C", "C", "C", "C", "C", "C", "C", "C", "C", "C", "C", "C", "C", "C", "C", "C", "C", "C", "C", "C", "C", "C", "C", "C", "C", "C", "C", "C", "C", "C", "C", "C", "C", "C", "C", "C", "C", "C", "C", "C", "C", "C", "C", "C", "C", "C", "C", "C", "C", "C", "C", "C", "C", "C", "C", "C", "C", "C", "C", "C", "C", "C", "C", "C", "C", "C", "C", "C", "C", "C", "C", "C", "C", "C", "C", "C", "C", "C", "C", "C", "C", "C", "C", "C", "C", "C", "C", "C", "C", "C", "C", "C", "C", "C", "C", "C", "C", "C", "C", "C", "C", "C", "C", "C", "C", "C", "C", "C", "C", "C", "C", "C", "C", "C", "C", "C", "C", "C", "C", "C", "C", "C", "C", "C", "C", "C", "C", "C", "C", "C", "C", "C", "C", "C", "C", "C", "C", "C", "C", "C", "C", "C", "C", "C", "C", "C", "C", "C", "C", "C", "C", "C", "C", "C", "C", "C", "C", "C", "C", "C", "C", "C", "C", "C", "C", "C", "C", "C", "C", "C", "C", "C", "C", "C", "C", "C", "C", "C", "C", "C", "C", "C", "C", "C", "C", "C", "C", "C", "C", "C", "C", "C", "C", "H", "H", "H", "H", "H", "H", "H", "H", "H", "H", "Ge", "Ge", "Ge", "Ge", "Cr", "Cr", "Cr", "Cr", "Cr", "Cr", "Cr", "Cr", "Cr", "Cr", "Cr", "Cr", "Ge", "Ge", "Ge", "Ge", "Cr", "Cr", "Cr", "Cr", "Cr", "Cr", "Cr", "Cr", "Cr", "Cr", "Cr", "Cr", "Ge", "Ge", "Ge", "Ge", "Cr", "Cr", "Cr", "Cr", "Cr", "Cr", "Cr", "Cr", "Cr", "Cr", "Cr", "Cr"], "cartesian_positions_angstrom": [[-10.442, 3.308, -17.999], [-4.148, 3.308, -17.999], [-7.303, 1.128, -17.998], [-1.008, 1.128, -17.997], [-9.624, 1.126, -17.084], [-3.329, 1.126, -17.083], [-8.123, 3.307, -17.084], [-1.829, 3.308, -17.084], [-5.727, 0.034, -16.36], [-5.727, 2.217, -16.359], [-12.021, 0.033, -16.36], [-12.022, 2.22, -16.358], [-3.413, 3.308, -15.562], [-9.706, 3.309, -15.56], [-1.746, 1.129, -15.562], [-8.04, 1.125, -15.563], [-10.459, 1.129, -14.668], [-7.291, 3.305, -14.666], [-4.164, 1.127, -14.667], [-0.998, 3.309, -14.666], [-3.781, 2.176, -11.601], [-5.03, 4.358, -11.605], [-8.824, 2.181, -11.609], [-11.333, 2.184, -11.614], [-7.552, 4.357, -11.598], [-6.301, 2.18, -11.601], [-2.512, 4.356, -11.603], [-1.252, 2.185, -11.605], [0.004, 4.362, -11.617], [-10.075, 0.009, -11.61], [-3.774, 2.18, -10.502], [-8.818, 2.181, -10.509], [-7.558, 0.0, -10.499], [-6.295, 2.18, -10.5], [-5.033, 0.001, -10.504], [-1.252, 2.179, -10.506], [0.003, 4.362, -10.517], [-2.514, -0.004, -10.504], [-11.33, 2.182, -10.513], [-10.074, 4.362, -10.511], [-11.33, 0.729, -10.021], [-5.033, 2.907, -10.018], [0.004, 2.91, -10.02], [-3.771, 0.726, -10.017], [-10.073, 2.91, -10.02], [-7.558, 2.905, -10.019], [-2.51, 2.903, -10.017], [-6.295, 0.724, -10.017], [-8.818, 0.729, -10.018], [-1.254, 0.725, -10.021], [-3.77, 0.724, -8.473], [-5.037, 2.902, -8.474], [0.004, 2.904, -8.475], [-7.551, 2.908, -8.474], [-10.074, 2.91, -8.476], [-11.329, 0.732, -8.477], [-2.516, 2.912, -8.474], [-8.813, 0.727, -8.475], [-6.296, 0.728, -8.473], [-1.261, 0.726, -8.477], [-6.292, 3.635, -7.962], [-11.331, 3.64, -7.964], [-2.515, 1.459, -7.961], [-10.07, 1.457, -7.962], [-8.812, 3.634, -7.963], [-1.254, 3.633, -7.963], [-0.003, 1.45, -7.96], [-5.032, 1.447, -7.962], [-7.555, 1.455, -7.962], [-3.779, 3.631, -7.964], [-2.518, 1.458, -6.42], [-10.07, 1.453, -6.42], [-6.295, 3.636, -6.42], [-11.327, 3.631, -6.422], [-7.553, 1.459, -6.421], [-1.258, 3.639, -6.421], [-8.81, 3.634, -6.421], [0.002, 1.454, -6.419], [-5.034, 1.452, -6.42], [-3.776, 3.635, -6.422], [-2.518, 0.004, -5.908], [-11.328, 2.179, -5.902], [-12.585, -0.001, -5.908], [-6.292, 2.182, -5.906], [-1.257, 2.185, -5.909], [-7.554, 0.005, -5.907], [-8.813, 2.181, -5.904], [-3.778, 2.182, -5.906], [-10.069, -0.002, -5.903], [-5.034, -0.002, -5.906], [-2.519, -0.001, -4.368], [-6.294, 2.182, -4.366], [-1.259, 2.182, -4.369], [-10.072, -0.003, -4.363], [-8.81, 2.184, -4.366], [-11.33, 2.177, -4.363], [-7.552, 4.365, -4.366], [-12.589, -0.002, -4.37], [-3.776, 2.183, -4.368], [-5.035, 4.362, -4.367], [-3.776, 0.729, -3.854], [-5.035, 2.908, -3.854], [-1.259, 0.728, -3.856], [-2.517, 2.907, -3.853], [-11.331, 0.723, -3.853], [0.001, 2.906, -3.854], [-8.814, 0.729, -3.855], [-10.071, 2.904, -3.853], [-6.292, 0.729, -3.853], [-7.552, 2.911, -3.853], [-3.777, 0.727, -2.313], [-5.036, 2.907, -2.313], [-1.259, 0.727, -2.313], [-2.518, 2.907, -2.313], [-11.33, 0.727, -2.313], [0.0, 2.907, -2.313], [-8.812, 0.727, -2.313], [-10.071, 2.907, -2.313], [-6.294, 0.727, -2.313], [-7.553, 2.907, -2.313], [-2.518, 1.454, -1.799], [-3.777, 3.634, -1.799], [0.0, 1.454, -1.799], [-1.259, 3.634, -1.799], [-10.071, 1.454, -1.799], [-11.33, 3.634, -1.799], [-7.553, 1.454, -1.799], [-8.812, 3.634, -1.799], [-5.036, 1.454, -1.799], [-6.294, 3.634, -1.799], [-2.518, 1.454, -0.257], [-3.777, 3.634, -0.257], [0.0, 1.454, -0.257], [-1.259, 3.634, -0.257], [-10.071, 1.454, -0.257], [-11.33, 3.634, -0.257], [-7.553, 1.454, -0.257], [-8.812, 3.634, -0.257], [-5.036, 1.454, -0.257], [-6.294, 3.634, -0.257], [-1.259, 2.18, 0.257], [-2.518, 4.361, 0.257], [-11.33, 2.18, 0.257], [0.0, 4.361, 0.257], [-8.812, 2.18, 0.257], [-10.071, 4.361, 0.257], [-6.294, 2.18, 0.257], [-7.553, 4.361, 0.257], [-3.777, 2.18, 0.257], [-5.036, 4.361, 0.257], [-1.259, 2.18, 1.799], [-2.518, 4.361, 1.799], [-11.33, 2.18, 1.799], [0.0, 4.361, 1.799], [-8.812, 2.18, 1.799], [-10.071, 4.361, 1.799], [-6.294, 2.18, 1.799], [-7.553, 4.361, 1.799], [-3.777, 2.18, 1.799], [-5.036, 4.361, 1.799], [0.0, 2.907, 2.313], [-1.259, 0.727, 2.313], [-10.071, 2.907, 2.313], [-11.33, 0.727, 2.313], [-7.553, 2.907, 2.313], [-8.812, 0.727, 2.313], [-5.036, 2.907, 2.313], [-6.294, 0.727, 2.313], [-2.518, 2.907, 2.313], [-3.777, 0.727, 2.313], [0.0, 2.907, 3.854], [-1.259, 0.724, 3.854], [-10.07, 2.908, 3.854], [-11.329, 0.727, 3.855], [-7.555, 2.907, 3.853], [-8.81, 0.727, 3.854], [-5.036, 2.909, 3.853], [-6.294, 0.728, 3.854], [-2.518, 2.903, 3.853], [-3.779, 0.726, 3.854], [-8.811, 3.634, 4.368], [-7.552, 1.455, 4.368], [-3.775, 3.632, 4.365], [-2.518, 1.45, 4.369], [-6.296, 3.634, 4.365], [-10.068, 1.454, 4.368], [-1.26, 3.631, 4.369], [-5.036, 1.456, 4.368], [-0.001, 1.453, 4.369], [-11.329, 3.634, 4.369], [-8.815, 3.636, 5.907], [-7.554, 1.454, 5.908], [-10.073, 1.455, 5.908], [-6.295, 3.635, 5.903], [-3.779, 3.637, 5.904], [-2.52, 1.455, 5.908], [-1.261, 3.635, 5.908], [-0.002, 1.453, 5.909], [-5.036, 1.454, 5.908], [-11.333, 3.635, 5.909], [-11.332, 2.181, 6.421], [-10.073, 4.362, 6.421], [-7.554, 4.36, 6.419], [-3.778, 2.184, 6.421], [-1.261, 2.182, 6.421], [-8.813, 2.182, 6.42], [-2.52, 4.362, 6.421], [-6.295, 2.182, 6.42], [-5.038, 4.361, 6.421], [-12.592, -0.0, 6.424], [-11.331, 2.18, 7.963], [-10.073, 4.359, 7.963], [-3.776, 2.178, 7.963], [-7.555, -0.002, 7.962], [-2.516, -0.0, 7.963], [-8.815, 2.177, 7.962], [-6.294, 2.179, 7.963], [-1.258, 2.18, 7.963], [-12.589, -0.001, 7.965], [-5.035, 4.363, 7.964], [-11.33, 0.727, 8.476], [-2.517, 2.907, 8.476], [-5.035, 2.907, 8.475], [-7.555, 2.904, 8.476], [-10.072, 2.906, 8.477], [-12.589, 2.906, 8.477], [-1.258, 0.727, 8.477], [-6.297, 0.725, 8.479], [-3.774, 0.725, 8.479], [-8.814, 0.724, 8.479], [-11.33, 0.726, 10.019], [-2.517, 2.906, 10.02], [-10.072, 2.907, 10.021], [-5.037, 2.909, 10.018], [-12.588, 2.91, 10.021], [-7.555, 2.908, 10.021], [-1.258, 0.725, 10.021], [-3.778, 0.727, 10.022], [-6.295, 0.728, 10.023], [-8.813, 0.726, 10.023], [-12.588, 1.456, 10.504], [-10.073, 1.454, 10.507], [-2.518, 1.452, 10.505], [-7.555, 1.455, 10.509], [-1.26, 3.633, 10.51], [-11.328, 3.635, 10.508], [-8.814, 3.633, 10.508], [-6.296, 3.635, 10.505], [-5.036, 1.456, 10.506], [-3.777, 3.633, 10.504], [-12.587, 1.458, 11.603], [-10.071, 1.457, 11.607], [-2.517, 1.448, 11.604], [-8.813, 3.633, 11.607], [-11.326, 3.634, 11.608], [-7.554, 1.457, 11.611], [-6.294, 3.634, 11.604], [-1.262, 3.629, 11.612], [-3.779, 3.638, 11.603], [-5.036, 1.458, 11.606], [-8.957, 0.349, 14.618], [-2.662, 0.345, 14.618], [-12.13, 2.528, 14.618], [-5.836, 2.525, 14.619], [-9.711, 2.531, 15.501], [-3.417, 2.527, 15.501], [-11.375, 0.35, 15.503], [-5.08, 0.346, 15.503], [-7.395, 3.622, 16.307], [-1.102, 1.436, 16.307], [-7.397, 1.435, 16.308], [-1.1, 3.62, 16.308], [-9.793, 0.35, 17.033], [-3.499, 0.348, 17.034], [-11.293, 2.53, 17.034], [-4.999, 2.529, 17.035], [-8.974, 2.53, 17.942], [-2.68, 2.53, 17.942], [-12.11, 0.35, 17.944], [-5.816, 0.35, 17.944], [-8.175, 0.348, 18.764], [-1.881, 0.348, 18.764], [-6.618, 2.53, 18.767], [-0.323, 2.53, 18.766], [-4.248, 3.619, 19.57], [-10.543, 3.62, 19.57], [-4.248, 1.439, 19.571], [-10.543, 1.439, 19.571], [-6.618, 0.348, 20.362], [-0.324, 0.348, 20.362], [-8.175, 2.529, 20.364], [-1.881, 2.529, 20.364], [-5.823, 2.529, 21.204], [-12.117, 2.529, 21.204], [-2.674, 0.349, 21.204], [-8.968, 0.349, 21.204], [-5.027, 0.347, 22.042], [-11.322, 0.347, 22.042], [-3.472, 2.529, 22.045], [-9.766, 2.528, 22.045], [-1.102, 3.619, 22.837], [-7.396, 3.619, 22.838], [-1.102, 1.439, 22.838], [-7.396, 1.439, 22.838], [-3.47, 0.348, 23.641], [-9.764, 0.348, 23.641], [-5.029, 2.529, 23.644], [-11.324, 2.528, 23.643]]}, "structure_relaxed_in_r2scan": {"lattice_angstrom": [[0.0, 4.361, 0.0], [-12.589, 0.0, 0.0], [-4.816, -0.779, 42.383]], "species": ["Ge", "Ge", "Ge", "Ge", "Cr", "Cr", "Cr", "Cr", "Cr", "Cr", "Cr", "Cr", "Cr", "Cr", "Cr", "Cr", "Ge", "Ge", "Ge", "Ge", "H", "H", "H", "H", "H", "H", "H", "H", "H", "H", "C", "C", "C", "C", "C", "C", "C", "C", "C", "C", "C", "C", "C", "C", "C", "C", "C", "C", "C", "C", "C", "C", "C", "C", "C", "C", "C", "C", "C", "C", "C", "C", "C", "C", "C", "C", "C", "C", "C", "C", "C", "C", "C", "C", "C", "C", "C", "C", "C", "C", "C", "C", "C", "C", "C", "C", "C", "C", "C", "C", "C", "C", "C", "C", "C", "C", "C", "C", "C", "C", "C", "C", "C", "C", "C", "C", "C", "C", "C", "C", "C", "C", "C", "C", "C", "C", "C", "C", "C", "C", "C", "C", "C", "C", "C", "C", "C", "C", "C", "C", "C", "C", "C", "C", "C", "C", "C", "C", "C", "C", "C", "C", "C", "C", "C", "C", "C", "C", "C", "C", "C", "C", "C", "C", "C", "C", "C", "C", "C", "C", "C", "C", "C", "C", "C", "C", "C", "C", "C", "C", "C", "C", "C", "C", "C", "C", "C", "C", "C", "C", "C", "C", "C", "C", "C", "C", "C", "C", "C", "C", "C", "C", "C", "C", "C", "C", "C", "C", "C", "C", "C", "C", "C", "C", "C", "C", "C", "C", "C", "C", "C", "C", "C", "C", "C", "C", "C", "C", "C", "C", "C", "C", "C", "C", "C", "C", "C", "C", "C", "C", "C", "C", "C", "C", "C", "C", "C", "C", "C", "C", "C", "C", "C", "C", "C", "C", "C", "C", "C", "C", "H", "H", "H", "H", "H", "H", "H", "H", "H", "H", "Ge", "Ge", "Ge", "Ge", "Cr", "Cr", "Cr", "Cr", "Cr", "Cr", "Cr", "Cr", "Cr", "Cr", "Cr", "Cr", "Ge", "Ge", "Ge", "Ge", "Cr", "Cr", "Cr", "Cr", "Cr", "Cr", "Cr", "Cr", "Cr", "Cr", "Cr", "Cr", "Ge", "Ge", "Ge", "Ge", "Cr", "Cr", "Cr", "Cr", "Cr", "Cr", "Cr", "Cr", "Cr", "Cr", "Cr", "Cr"], "cartesian_positions_angstrom": [[-10.445, 3.308, -17.908], [-4.15, 3.308, -17.907], [-7.304, 1.127, -17.908], [-1.01, 1.127, -17.908], [-9.611, 1.128, -17.032], [-3.317, 1.128, -17.032], [-8.138, 3.308, -17.032], [-1.844, 3.307, -17.031], [-5.728, 0.037, -16.285], [-5.727, 2.217, -16.285], [-12.022, 0.036, -16.285], [-12.022, 2.218, -16.285], [-3.394, 3.307, -15.436], [-9.687, 3.308, -15.436], [-1.766, 1.127, -15.436], [-8.062, 1.127, -15.436], [-10.462, 1.127, -14.639], [-7.287, 3.307, -14.639], [-4.167, 1.126, -14.639], [-0.994, 3.308, -14.639], [-3.771, 2.185, -11.624], [-5.036, 4.361, -11.621], [-8.82, 2.179, -11.613], [-11.333, 2.183, -11.616], [-7.55, 4.362, -11.61], [-6.29, 2.179, -11.613], [-2.515, 4.358, -11.617], [-1.265, 2.184, -11.62], [-0.001, 4.364, -11.622], [-10.074, 0.005, -11.613], [-3.773, 2.181, -10.521], [-8.813, 2.178, -10.511], [-7.55, -0.0, -10.507], [-6.29, 2.183, -10.51], [-5.031, 0.002, -10.517], [-1.259, 2.18, -10.517], [-0.003, 4.361, -10.519], [-2.518, 0.001, -10.515], [-11.332, 2.182, -10.513], [-10.074, 4.363, -10.511], [-11.336, 0.728, -10.029], [-5.029, 2.91, -10.029], [-0.003, 2.909, -10.029], [-3.775, 0.73, -10.027], [-10.071, 2.908, -10.027], [-7.553, 2.905, -10.027], [-2.516, 2.908, -10.03], [-6.29, 0.728, -10.028], [-8.812, 0.724, -10.027], [-1.259, 0.728, -10.028], [-3.772, 0.728, -8.48], [-5.038, 2.902, -8.479], [0.002, 2.904, -8.48], [-7.549, 2.908, -8.478], [-10.076, 2.91, -8.477], [-11.331, 0.732, -8.478], [-2.518, 2.911, -8.479], [-8.81, 0.725, -8.478], [-6.293, 0.73, -8.476], [-1.264, 0.729, -8.48], [-6.291, 3.636, -7.965], [-11.335, 3.639, -7.965], [-2.519, 1.458, -7.965], [-10.068, 1.455, -7.966], [-8.811, 3.63, -7.966], [-1.255, 3.636, -7.968], [-0.005, 1.452, -7.967], [-5.03, 1.451, -7.967], [-7.553, 1.455, -7.965], [-3.782, 3.636, -7.97], [-2.518, 1.457, -6.424], [-10.071, 1.452, -6.423], [-6.296, 3.636, -6.422], [-11.325, 3.634, -6.424], [-7.552, 1.457, -6.423], [-1.26, 3.635, -6.424], [-8.813, 3.634, -6.423], [0.002, 1.453, -6.425], [-5.037, 1.45, -6.426], [-3.776, 3.633, -6.427], [-2.519, 0.003, -5.912], [-11.329, 2.181, -5.911], [-12.586, -0.0, -5.914], [-6.292, 2.182, -5.911], [-1.257, 2.18, -5.915], [-7.556, 0.004, -5.911], [-8.812, 2.181, -5.912], [-3.779, 2.18, -5.914], [-10.07, 0.001, -5.909], [-5.035, -0.001, -5.911], [-2.517, 0.003, -4.37], [-6.294, 2.183, -4.368], [-1.259, 2.18, -4.373], [-10.071, -0.001, -4.369], [-8.811, 2.179, -4.368], [-11.332, 2.179, -4.368], [-7.552, 4.363, -4.369], [-12.59, -0.002, -4.371], [-3.779, 2.178, -4.372], [-5.034, 4.357, -4.369], [-3.777, 0.726, -3.855], [-5.034, 2.907, -3.852], [-1.258, 0.728, -3.855], [-2.519, 2.909, -3.858], [-11.33, 0.724, -3.856], [-0.002, 2.907, -3.854], [-8.813, 0.725, -3.855], [-10.071, 2.907, -3.855], [-6.291, 0.728, -3.857], [-7.553, 2.91, -3.855], [-3.777, 0.727, -2.313], [-5.036, 2.907, -2.313], [-1.259, 0.727, -2.313], [-2.518, 2.907, -2.313], [-11.33, 0.727, -2.313], [0.0, 2.907, -2.313], [-8.812, 0.727, -2.313], [-10.071, 2.907, -2.313], [-6.294, 0.727, -2.313], [-7.553, 2.907, -2.313], [-2.518, 1.454, -1.799], [-3.777, 3.634, -1.799], [0.0, 1.454, -1.799], [-1.259, 3.634, -1.799], [-10.071, 1.454, -1.799], [-11.33, 3.634, -1.799], [-7.553, 1.454, -1.799], [-8.812, 3.634, -1.799], [-5.036, 1.454, -1.799], [-6.294, 3.634, -1.799], [-2.518, 1.454, -0.257], [-3.777, 3.634, -0.257], [0.0, 1.454, -0.257], [-1.259, 3.634, -0.257], [-10.071, 1.454, -0.257], [-11.33, 3.634, -0.257], [-7.553, 1.454, -0.257], [-8.812, 3.634, -0.257], [-5.036, 1.454, -0.257], [-6.294, 3.634, -0.257], [-1.259, 2.18, 0.257], [-2.518, 4.361, 0.257], [-11.33, 2.18, 0.257], [0.0, 4.361, 0.257], [-8.812, 2.18, 0.257], [-10.071, 4.361, 0.257], [-6.294, 2.18, 0.257], [-7.553, 4.361, 0.257], [-3.777, 2.18, 0.257], [-5.036, 4.361, 0.257], [-1.259, 2.18, 1.799], [-2.518, 4.361, 1.799], [-11.33, 2.18, 1.799], [0.0, 4.361, 1.799], [-8.812, 2.18, 1.799], [-10.071, 4.361, 1.799], [-6.294, 2.18, 1.799], [-7.553, 4.361, 1.799], [-3.777, 2.18, 1.799], [-5.036, 4.361, 1.799], [0.0, 2.907, 2.313], [-1.259, 0.727, 2.313], [-10.071, 2.907, 2.313], [-11.33, 0.727, 2.313], [-7.553, 2.907, 2.313], [-8.812, 0.727, 2.313], [-5.036, 2.907, 2.313], [-6.294, 0.727, 2.313], [-2.518, 2.907, 2.313], [-3.777, 0.727, 2.313], [0.002, 2.904, 3.855], [-1.259, 0.724, 3.856], [-10.07, 2.906, 3.855], [-11.328, 0.727, 3.856], [-7.554, 2.905, 3.854], [-8.811, 0.724, 3.854], [-5.036, 2.907, 3.855], [-6.295, 0.726, 3.855], [-2.516, 2.905, 3.854], [-3.777, 0.725, 3.855], [-8.811, 3.633, 4.369], [-7.554, 1.453, 4.367], [-3.775, 3.632, 4.368], [-2.518, 1.452, 4.369], [-6.296, 3.633, 4.367], [-10.068, 1.453, 4.369], [-1.257, 3.631, 4.371], [-5.036, 1.454, 4.366], [-0.0, 1.452, 4.372], [-11.329, 3.633, 4.371], [-8.813, 3.635, 5.912], [-7.554, 1.455, 5.909], [-10.073, 1.455, 5.912], [-6.293, 3.634, 5.909], [-3.776, 3.634, 5.91], [-2.518, 1.454, 5.912], [-1.258, 3.634, 5.914], [-0.001, 1.453, 5.914], [-5.035, 1.454, 5.908], [-11.331, 3.635, 5.914], [-11.332, 2.182, 6.428], [-10.072, 4.363, 6.426], [-7.552, 4.362, 6.424], [-3.777, 2.181, 6.425], [-1.26, 2.181, 6.427], [-8.813, 2.181, 6.424], [-2.517, 4.362, 6.427], [-6.294, 2.18, 6.425], [-5.035, 4.362, 6.425], [-12.589, 0.001, 6.429], [-11.329, 2.178, 7.969], [-10.07, 4.359, 7.968], [-3.772, 2.18, 7.967], [-7.554, -0.002, 7.966], [-2.515, -0.001, 7.969], [-8.813, 2.179, 7.967], [-6.293, 2.181, 7.968], [-1.254, 2.179, 7.969], [-12.587, -0.0, 7.97], [-5.033, 4.362, 7.968], [-11.328, 0.725, 8.478], [-2.513, 2.906, 8.478], [-5.031, 2.907, 8.478], [-7.555, 2.906, 8.478], [-10.071, 2.906, 8.479], [-12.586, 2.908, 8.478], [-1.257, 0.726, 8.478], [-6.294, 0.726, 8.476], [-3.774, 0.727, 8.478], [-8.812, 0.726, 8.479], [-11.331, 0.727, 10.027], [-2.512, 2.906, 10.028], [-10.076, 2.905, 10.028], [-5.034, 2.91, 10.028], [-12.585, 2.904, 10.028], [-7.556, 2.91, 10.028], [-1.255, 0.727, 10.028], [-3.774, 0.726, 10.027], [-6.294, 0.73, 10.027], [-8.817, 0.726, 10.028], [-12.587, 1.452, 10.523], [-10.074, 1.453, 10.521], [-2.515, 1.452, 10.516], [-7.556, 1.454, 10.513], [-1.254, 3.634, 10.52], [-11.33, 3.637, 10.522], [-8.817, 3.633, 10.519], [-6.295, 3.637, 10.516], [-5.033, 1.455, 10.51], [-3.772, 3.634, 10.517], [-12.586, 1.452, 11.626], [-10.074, 1.453, 11.624], [-2.515, 1.452, 11.619], [-8.817, 3.633, 11.622], [-11.328, 3.637, 11.624], [-7.555, 1.454, 11.616], [-6.294, 3.637, 11.619], [-1.256, 3.634, 11.624], [-3.774, 3.634, 11.62], [-5.033, 1.455, 11.613], [-8.959, 0.348, 14.624], [-2.664, 0.348, 14.624], [-12.13, 2.528, 14.624], [-5.836, 2.529, 14.624], [-9.731, 2.528, 15.424], [-3.437, 2.528, 15.423], [-11.358, 0.347, 15.424], [-5.062, 0.348, 15.423], [-7.397, 3.619, 16.269], [-1.103, 1.438, 16.269], [-7.397, 1.438, 16.269], [-1.103, 3.618, 16.269], [-9.808, 0.348, 17.015], [-3.514, 0.348, 17.015], [-11.28, 2.528, 17.015], [-4.986, 2.528, 17.015], [-8.973, 2.528, 17.894], [-2.679, 2.528, 17.894], [-12.115, 0.348, 17.894], [-5.821, 0.348, 17.893], [-8.178, 0.348, 18.744], [-1.883, 0.348, 18.744], [-6.616, 2.528, 18.743], [-0.322, 2.528, 18.743], [-4.25, 3.618, 19.534], [-10.544, 3.618, 19.534], [-4.249, 1.438, 19.534], [-10.544, 1.438, 19.534], [-6.623, 0.348, 20.344], [-0.328, 0.348, 20.344], [-8.171, 2.528, 20.344], [-1.876, 2.528, 20.344], [-5.823, 2.528, 21.184], [-12.117, 2.528, 21.184], [-2.676, 0.348, 21.184], [-8.97, 0.348, 21.184], [-5.024, 0.348, 22.023], [-11.318, 0.348, 22.023], [-3.475, 2.528, 22.023], [-9.769, 2.528, 22.023], [-1.102, 3.618, 22.834], [-7.396, 3.618, 22.834], [-1.102, 1.438, 22.834], [-7.396, 1.438, 22.834], [-3.469, 0.348, 23.625], [-9.763, 0.348, 23.624], [-5.03, 2.528, 23.624], [-11.324, 2.528, 23.624]]}}], "notes_on_the_results": {"notes": ["at hole barriers under 0.59 eV the Fermi level is inside r²SCAN's own valence band, whose holes may hold the barrier up", "the search could add or remove atoms at the chemical potentials given, as if from a reservoir, and the interface energy includes what that gained; had the two crystals been their only source, with pure elements left over, the same cells would give 0.79 J/m², or less if those elements reacted in turn"]}, "run_times": ["structure search with the learned potential PET-MAD, 4 runs (195 to 308 atoms): 1,436 to 1,931 s each on 16 vCPUs (AMD EPYC).", "r²SCAN relaxation in our DFT code (308 atoms): 1,530 s on 16 vCPUs (Intel Xeon).", "r²SCAN single point in our DFT code (308 atoms): 2,132 s on 16 vCPUs (Intel Xeon)."]}